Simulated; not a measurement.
{"formula": "Sr4AgSn", "space_group": "C2/c", "property": "orbital make-up of the electronic states", "method": {"name": "r²SCAN, with Löwdin's projections of the states", "program": "our DFT code", "known_error": "In our tests on 61 crystals, our DFT code and VASP agreed within 0.05 eV on a centre and 1 point on a share nine times in ten, but another choice of orbitals often changes a share by 10 to 60% of itself, and typically moves a centre by 0.1 eV, or by 0.3 for an early metal's d and 0.7 for a metal's p."}, "notes": ["Our DFT code projects the states on free atoms' orbitals, made orthogonal by Löwdin's method, and our own script averages over energy, so counts and shares are approximate.", "The values leave out spin–orbit coupling."], "caution": "Some of these results are doubtful; see the notes after them.", "values": {"filled_shells": null, "shares_at_the_fermi_level_percent": null}, "structure": {"cell": {"a": 10.458, "b": 15.226, "c": 7.521, "beta": 125.7}, "sites": [["Sr", "8f", 0.127, 0.1853, 0.1003], ["Sr", "8f", 0.2005, 0.4456, 0.2678], ["Ag", "4e", 0, 0.0017, 0.25], ["Sn", "4e", 0, 0.6335, 0.25]], "relaxed_in": "r²SCAN", "starting_structure": "a calculated one from the Alexandria database"}, "ground_state": {"method": "r²SCAN", "program": "our DFT code", "energy_above_hull_meV_per_atom": 85, "magnetic_order": "none"}, "notes_on_the_results": {"notes": ["A run for this analysis departs from the ground state's: a moment differs by 0.15 μB. So one of the two isn't converged, or they are in different states. For that reason its figures, which follow, don't count as the crystal's values. Filled states per atom, of the shells that this analysis covers, with their centre, and in brackets their mean energies around the 10% and the 90% mark: Ag 4d, 9.9 electrons at −5.04 eV (−5.18 to −4.83); Sn 5s, 1.8 electrons at −7.02 eV (−7.18 to −5.08); Sn 5p, 4.4 electrons at −1.52 eV (−2.35 to −0.58). Energies are from the Fermi level, and states are counted down to −12 eV, or −17 for Sn 5s and Sn 5p. A shell may have gaps between its marks, and a little weight in a distant band can pull either one far out.", "A run for this analysis departs from the ground state's: a moment differs by 0.15 μB. So one of the two isn't converged, or they are in different states. For that reason its figures, which follow, don't count as the crystal's values. States at the Fermi level, per eV and per atom of each element: Sr 4d 0.633, Ag 4d 0.020, Sn 5s 0.027 and Sn 5p 0.410. So the states there are 62% Sr 4d, 1% Sn 5s, 10% Sn 5p and 27% in other orbitals. The d shell of Sr is wide enough to take in part of its neighbours' states, so its share can be too high. All the states, of both spins, per eV and atom: 0.682 at the Fermi level. Below it they average 0.589 over 0.3 eV and 0.559 over 1.5 eV, and above it 0.870 and 1.009. Within 1.5 eV of the Fermi level, and averaged over about 0.1 eV, that density is highest (1.31) at +0.85 eV. It is lowest (0.14) at −0.95 eV.", "The remaining notes are on the crystal's structure and ground state.", "No moments are counted, by the atomic spheres and the net moment, but the run that gives the ground state's energy is spin-polarised, which the real crystal may not be. Its spin density's absolute value adds up to 0.17 μB per atom. Other results here may be for a state without spin."]}, "run_times": {"this_property": ["Our DFT code, r²SCAN single point with density of states, 8 runs (12 atoms, 10×10×10 k-mesh for the density of states, spin-polarised): from 8.0 min to 25 min (both of those: 8×8×8 k-mesh) on 16 vCPUs, summing to 2.1 h.", "Of these, the runs added for the analysis of the shells (methods run: r²SCAN) used 18 vCPU-hours.", "Of these, the runs added for the analysis of the Fermi level (methods run: r²SCAN) used 15 vCPU-hours.", "A calculation may also rest on runs that weren't added for it."]}}